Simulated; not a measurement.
{"formula": "C3H11Br3InNSi", "space_group": "P2_1/c", "property": "orbital make-up of the electronic states", "method": {"name": "r²SCAN+rVV10, with Löwdin's projections of the states", "program": "our DFT code", "known_error": "In our tests on 61 crystals, our DFT code and VASP agreed within 0.05 eV on a centre and 1 point on a share nine times in ten, but another choice of orbitals often changes a share by 10 to 60% of itself, and typically moves a centre by 0.1 eV, or by 0.3 for an early metal's d and 0.7 for a metal's p."}, "notes": ["Our DFT code projects the states on free atoms' orbitals, made orthogonal by Löwdin's method, and our own script averages over energy, so counts and shares are approximate.", "A shell's centre is the mean energy of the middle 80% of its filled states, over all its element's atoms, and its marks are the means around their 10% and 90% points. Its count includes its share of the bonds, so a formally empty shell has one too.", "Energies are from the valence-band top, and states are counted down to −12 eV, or −17 for In 5s. A shell may have gaps between its marks, so its centre is a mean and needn't be a level. Weight in a distant band can pull a mark far out, and the centre too.", "The shares of the highest filled and the lowest empty state are means over any states that are degenerate with them. Those within 0.3 eV can differ, since a flatter band nearby can outweigh that state.", "The rest of the states lies in shells that aren't named, such as most elements' outer s, or in no orbital, as between the atoms.", "These states are calculated without spin–orbit coupling, which would split Br 4p and In 5p.", "The remaining notes are on the crystal's structure and ground state.", "In a crystal of molecules, the gap in r²SCAN+rVV10 was typically 35 to 45% narrower than by G₀W₀ in our tests."], "caution": "Some of these results are doubtful; see the notes after them.", "values": {"filled_shells": {"N 2p": {"electrons_per_atom": 4.3, "centre_eV": -4.83, "lower_mark_eV": -6.6, "upper_mark_eV": -1.6}, "H 1s": {"electrons_per_atom": 0.7, "centre_eV": -5.27, "lower_mark_eV": -11.3, "upper_mark_eV": -2.2}, "In 5s": {"electrons_per_atom": 0.9, "centre_eV": -5.59, "lower_mark_eV": -13.6, "upper_mark_eV": -3.4}, "In 5p": {"electrons_per_atom": 0.9, "centre_eV": -1.93, "lower_mark_eV": -3.4, "upper_mark_eV": -1.1}, "Si 3p": {"electrons_per_atom": 1.7, "centre_eV": -3.89, "lower_mark_eV": -11.0, "upper_mark_eV": -0.7}, "C 2p": {"electrons_per_atom": 3.7, "centre_eV": -2.85, "lower_mark_eV": -4.4, "upper_mark_eV": -0.9}, "Br 4p": {"electrons_per_atom": 5.4, "centre_eV": -0.89, "lower_mark_eV": -2.5, "upper_mark_eV": -0.2}}, "shares_within_0.3_eV_of_the_valence_band_top_percent": {"Br 4p": 91, "C 2p": 4, "N 2p": 2, "Si 3p": 1, "H 1s": 1, "the rest": 1}, "shares_within_0.3_eV_of_the_conduction_band_bottom_percent": {"In 5s": 47, "Br 4p": 30, "H 1s": 5, "N 2p": 4, "In 5p": 1, "Si 3p": 1, "C 2p": 1, "the rest": 12}, "shares_of_the_highest_filled_state_percent": {"Br 4p": 93, "C 2p": 2, "N 2p": 2, "Si 3p": 1, "the rest": 1}, "shares_of_the_lowest_empty_state_percent": {"In 5s": 45, "Br 4p": 27, "H 1s": 8, "N 2p": 3, "In 5p": 1, "Si 3p": 1, "the rest": 16}}, "structure": {"cell": {"a": 9.003, "b": 10.311, "c": 12.691, "beta": 106.68}, "sites": [["N", "4e", 0.1628, 0.244, 0.218], ["H", "4e", 0.0945, 0.2388, 0.138], ["H", "4e", 0.1641, 0.1513, 0.2478], ["H", "4e", 0.2624, 0.0537, 0.5691], ["H", "4e", 0.3046, -0.024, 0.6985], ["H", "4e", 0.3411, 0.1601, 0.0522], ["H", "4e", 0.4087, 0.063, 0.1704], ["H", "4e", 0.4573, 0.1275, 0.9094], ["H", "4e", 0.3979, 0.7134, 0.6303], ["H", "4e", 0.4564, 0.0216, 0.6438], ["H", "4e", 0.4572, 0.2006, 0.4084], ["H", "4e", 0.4639, 0.673, 0.3667], ["In", "4e", 0.023, 0.149, 0.8049], ["Si", "4e", 0.3601, 0.2118, 0.7188], ["C", "4e", 0.3435, 0.0509, 0.6517], ["C", "4e", 0.4171, 0.1592, 0.1364], ["C", "4e", 0.4788, 0.2128, 0.865], ["Br", "4e", 0.0232, 0.6858, 0.0632], ["Br", "4e", 0.165, 0.5476, 0.3969], ["Br", "4e", 0.2268, 0.5807, 0.8316]], "relaxed_in": "r²SCAN+rVV10", "starting_structure": "a calculated one from the Materials Project"}, "ground_state": {"method": "r²SCAN+rVV10", "program": "our DFT code", "energy_above_hull_meV_per_atom": 51, "magnetic_order": "none"}, "notes_on_the_results": {"notes": ["What a shell has below the lowest energy that is counted, as in the 2s bands of N, O and F, is left out, so its count can be short. That limit may run through a band here, so the marks and centres of H 1s and Si 3p may depend on it."]}, "run_times": {"this_property": ["Our DFT code, r²SCAN+rVV10 single point with density of states (80 atoms, 3×3×3 k-mesh, 210-point k-mesh for the density of states): 5.7 min on 16 vCPUs (Intel Xeon)."]}}